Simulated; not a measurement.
{"formula": "MnAl2O4", "space_group": "Fd-3m", "property": "the bulk modulus, at the volume where the RPA's energy is least", "method": {"name": "the RPA on the bulk modulus, starting from the crystal as relaxed in r²SCAN+U (U = 1.7 eV on Mn)", "program": "VASP 6.6.1; our DFT code", "by_quantity": ["bulk modulus: RPA"], "in_general": "Exact exchange plus correlation in the random-phase approximation (RPA), on r²SCAN's orbitals, at five volumes, without vibrations. The ground state's own method gives the curve's shape. Against measurements listed by Goldzak et al. (2022) and Levämäki et al. (2014), it missed on average by 2% for seven simple insulators, 4% for ten nonmagnetic transition metals and 7% for five soft metals. r²SCAN missed by 3, 8 and 6%. VASP gives the exchange and correlation energies, or our DFT code for a soft metal, and in a check the other repeats them. Our own scripts choose the cells, combine and extrapolate the runs, and fit the curve.", "caveats": ["The correlation of the outer core of aluminium is left out. In our earlier tests, on PBE's orbitals, that left the volume too large by 0.7% in AlP, 1.1% in AlN and 2.5% in AlAs, and the error allows for it.", "The error is judged from the energies' scatter and their changes with the settings, and from the error of the volume, on which a modulus depends steeply. It leaves out the RPA's own error."]}, "notes": ["The correlation of the outer core of aluminium is left out. In our earlier tests, on PBE's orbitals, that left the volume too large by 0.7% in AlP, 1.1% in AlN and 2.5% in AlAs, and the error allows for it.", "The error is judged from the energies' scatter and their changes with the settings, and from the error of the volume, on which a modulus depends steeply. It leaves out the RPA's own error. The calculations went as far as 64 k-points."], "structure": {"origin_choice": 2, "cell": {"a": 8.209}, "sites": [["Mn", "8a", 0.125, 0.125, 0.125], ["Al", "16d", 0.5, 0.5, 0.5], ["O", "32e", 0.2665, 0.2665, 0.2665]], "relaxed_in": "r²SCAN+U (U = 1.7 eV on Mn)", "starting_structure": "a calculated one from the Materials Project"}, "values": {"bulk_modulus_by_the_RPA_in_GPa": 196}, "notes_on_the_results": {"notes": ["VASP calculated the energy by the RPA, with exact exchange, on r²SCAN's orbitals, at 8.09, 8.94, 9.88, 10.92 and 12.06 Å³ per atom. At each volume, r²SCAN+U relaxed the atoms.", "Bulk modulus by the RPA: 196 ± 16 GPa, at zero pressure and without vibrations. That is at 9.98 Å³ per atom, where its energy is least.", "From the same cells r²SCAN+U gives 200 GPa, at its own 9.88 Å³ per atom, and 191 at the RPA's volume. The two methods' own moduli differ by no more than the error, so this doesn't settle which is the larger.", "At those volumes the RPA's energy lies 311, 72, 0, 47 and 188 meV per atom above the lowest of them, and r²SCAN+U's figures are 279, 64, 0, 59 and 218.", "It was run with spin, in the magnetic order that it was relaxed in. r²SCAN's orbitals give it up to 4.2 μB on an atom at the smallest volume, and 4.4 at the largest.", "r²SCAN+U's curve is scaled and tilted to fit the RPA's energies, which scatter about it by 5.0 meV per atom. The symmetry is kept, so nothing here tests whether the crystal is stable."], "on_the_method": {"uncertainty_of_the_calculation": {"bulk modulus": "15 GPa"}}}, "run_times": {"this_calculation": ["Our DFT code, r²SCAN+U relaxation in a fixed cell, 5 runs (14 atoms, 7×7×7 k-mesh, spin-polarised): from 11 s to 39 s (both of those: 3 steps) on 16 vCPUs, summing to 1.9 min."]}}